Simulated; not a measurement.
{"formula": "Ge3Sb2O9", "space_group": "P6_3/m", "property": "band gap", "method": {"name": "HSE06, without phonons or spin–orbit coupling, but for the values that name the coupling", "program": "dft"}, "notes": ["The change that spin–orbit coupling makes to the gap is from HSE06 made self-consistent with it."], "values": {"band_gap_eV": 4.47, "gap_type": "indirect", "valence_top_at": "Γ", "conduction_bottom_at": "K", "least_direct_gap_eV": 4.81, "least_direct_gap_at": "Γ", "band_gap_with_spin_orbit_eV": 4.46, "least_direct_gap_with_spin_orbit_eV": 4.8}, "structure": {"cell": {"a": 7.061, "c": 9.54}, "sites": [["Ge", "6h", 0.0815, 0.29, 0.25], ["Sb", "4f", "1/3", "2/3", 0.5184], ["O", "6h", 0.2649, 0.1917, 0.25], ["O", "12i", 0.0976, 0.433, 0.0985]], "relaxed_in": "r²SCAN+rVV10", "starting_structure": "a measured one from the Crystallography Open Database"}, "ground_state": {"method": "r²SCAN+rVV10", "program": "dft", "energy_above_hull_meV_per_atom": 54, "band_gap_eV": 3.61, "band_gap_with_spin_orbit_eV": 3.59, "magnetic_order": "none"}, "notes_on_the_results": {"on_the_method": {"known_error": "In our tests on crystals other than halides to which it gave 4 to 6 eV, HSE06 missed 14 measured band gaps by 0.4 eV on average, nearly always too narrow, and 28 edges of absorption by as much, either way."}}, "run_times": {"this_property": ["HSE06 single point with band energies (28 atoms, 18 k-points, bands at 1 k-point): 31 s on 16 vCPUs (AMD EPYC).", "HSE06 single point (28 atoms, 18 k-points): 32 s on 16 vCPUs (AMD EPYC).", "HSE06+SOC single point (28 atoms, 18 k-points): 2.0 min on 32 vCPUs (AMD EPYC).", "Together these used 82 vCPU-minutes."]}}